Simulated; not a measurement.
{"formula": "Co2MnSn", "space_group": "Fm-3m", "property": "lattice thermal conductivity", "of": {"temperature_K": 600}, "method": {"name": "the phonons' Boltzmann equation with three-phonon, four-phonon and isotope scattering but none by electrons or spins, and wave-like tunnelling between branches, on forces from r²SCAN", "program": "The DFT code, phono3py 4.13 and FourPhonon 1.3, with our own scripts for the force constants", "known_error": "In our test on six metals, against the lattice's part in published calculations that have the electrons' scattering, three came within 15% and three were about 2 to 4 times too high, and four carbides and nitrides that we checked for their high values were 4 to 9 times too high."}, "notes": ["The conductivity is a mean over directions, for the perfect lattice as it is at 0 K, whether or not that survives to this temperature.", "The force constants were fitted to the forces in 72 randomly displaced supercells, without the long-range forces of Born charges, which need a gap.", "The forces are those of its ferromagnetic order at 0 K. Heat that the spins carry is left out, and so is their scattering of phonons.", "In r²SCAN the crystal has no gap, or one of under 0.1 eV. Heat that electrons carry, which is most of a good metal's, is left out, and so is their scattering of phonons. In our test, InAs, InSb and black phosphorus, whose calculated gaps are under 0.1 eV, came within 13% of their measured conductivities. Cu, TiC and θ-TaN came within 15% of the lattice's part in published calculations that have that scattering, but W was 4 times as high. Al was about 2 to 3.5 times as high as published even without it.", "The strongest bonds set the cubic forces' share, which says little of a loosely held atom.", "The carriers' medians are weighted by the heat that each mode carries, and that of the free path needn't be the product of the other two. These medians follow whichever modes still carry the heat, so more scattering can raise them.", "Branches are counted from the lowest at each wavevector.", "The phonons' mesh has 3,375 wavevectors, and a listed mode's share of the heat is that of all its equivalent wavevectors together. The modes nearest Γ also stand for the longer waves that the mesh misses, so their shares, and those of the lowest frequencies, depend on the mesh. The four-phonon rates are sampled at random, so the lifetime and share of a mode that is scattered mostly that way can be far off.", "Tunnelling between branches is in the conductivity, and is left out of the shares of the heat and of the medians. Tunnelling isn't calculated again for any figure in grains, with one isotope or without four-phonon scattering.", "The grains' walls are taken to scatter every phonon.", "The heat capacity and the diffusivity too are the vibrations' alone.", "The supercells' electrons are smeared by 0.2 eV, which weakens any anomaly that comes from the Fermi surface.", "Wavevectors q are in the reciprocal axes of the conventional cell.", "The values leave out spin–orbit coupling.", "The remaining notes are on the crystal's structure and ground state.", "A non-collinear magnetic order, of which none was calculated, may be lower.", "r²SCAN can give a metal moments that are too large, or that the real one lacks, and can choose the wrong order."], "values": {"conductivity_W_per_m_K": 8.9, "isotopically_pure_conductivity_W_per_m_K": 9.0, "conductivity_in_100_nm_grains_W_per_m_K": 7.3, "lattice_thermal_diffusivity_mm2_per_s": 2.9, "isochoric_heat_capacity_MJ_per_m3_K": 3.08, "heat_carriers": {"median_free_path_nm": 12, "median_speed_km_per_s": 2.5, "median_lifetime_ps": 4.6, "percent_of_heat_capacity_that_carries_half_the_heat": 4.9}, "frequency_below_which_heat_is_carried_cm-1": {"50%": 114, "90%": 218}, "percent_of_heat_by_frequency_cm-1": {"0 to 25": 3, "25 to 50": 13, "50 to 75": 13, "75 to 100": 14, "100 to 125": 11, "125 to 150": 5, "150 to 175": 5, "175 to 200": 17, "200 to 225": 12, "225 to 250": 6, "over 250": 1}, "percent_of_heat_by_branch": {"1": 21, "2": 16, "3": 23, "4": 7, "5": 9, "6": 12, "7 to 12": 13}, "modes_that_carry_the_most_heat": [{"branch": 3, "at": "q = (2/15, 0, 0)", "equivalent_wavevectors": 6, "frequency_cm-1": 39, "speed_km_per_s": 5.1, "lifetime_ps": 43, "percent_of_heat": 3.0}, {"branch": 3, "at": "q = (1/15, 1/15, 1/15)", "equivalent_wavevectors": 8, "frequency_cm-1": 39, "speed_km_per_s": 5.9, "lifetime_ps": 18, "percent_of_heat": 2.4}, {"branch": 3, "at": "q = (1/5, 1/15, 1/15)", "equivalent_wavevectors": 24, "frequency_cm-1": 69, "speed_km_per_s": 5.4, "lifetime_ps": 7.3, "percent_of_heat": 1.8}, {"branch": 1, "at": "q = (1/15, 1/15, 1/15)", "equivalent_wavevectors": 8, "frequency_cm-1": 19, "speed_km_per_s": 2.9, "lifetime_ps": 50, "percent_of_heat": 1.7}, {"branch": 2, "at": "q = (1/15, 1/15, 1/15)", "equivalent_wavevectors": 8, "frequency_cm-1": 19, "speed_km_per_s": 2.9, "lifetime_ps": 50, "percent_of_heat": 1.7}, {"branch": 3, "at": "q = (1/5, 1/5, 1/15)", "equivalent_wavevectors": 24, "frequency_cm-1": 92, "speed_km_per_s": 5.2, "lifetime_ps": 8.1, "percent_of_heat": 1.6}, {"branch": 3, "at": "q = (2/15, 2/15, 0)", "equivalent_wavevectors": 12, "frequency_cm-1": 61, "speed_km_per_s": 5.6, "lifetime_ps": 11, "percent_of_heat": 1.6}, {"branch": 3, "at": "q = (4/15, 2/15, 0)", "equivalent_wavevectors": 24, "frequency_cm-1": 91, "speed_km_per_s": 5.1, "lifetime_ps": 7.6, "percent_of_heat": 1.5}], "heat_capacity_weighted_anharmonic_linewidth_percent_of_frequency": 1.1, "cubic_forces_at_classical_thermal_displacements_percent_of_harmonic": 22, "four_phonon_percent_of_heat_carrying_phonons_scattering": 16, "tunnelling_percent_of_conductivity": 3}, "structure": {"cell": {"a": 5.951}, "sites": [["Co", "8c", 0.25, 0.25, 0.25], ["Mn", "4a", 0, 0, 0], ["Sn", "4b", 0.5, 0.5, 0.5]], "relaxed_in": "r²SCAN", "starting_structure": "a measured one from the Crystallography Open Database"}, "ground_state": {"method": "r²SCAN", "program": "dft", "energy_above_hull_meV_per_atom": 0, "magnetic_order": "ferromagnetic"}, "notes_on_the_results": {"notes": ["The conductivity would be 25% higher without four-phonon scattering, and 6% lower in the relaxation-time approximation.", "Our own correction for the longest sound waves, which phono3py's mesh samples poorly, gives 5% of the conductivity.", "A separate calculation of its harmonic spectrum, by frozen waves, found no imaginary mode at its own wavevectors."]}, "run_times": {"this_property": ["Drawing of randomly displaced supercells: 1 s on 4 vCPUs (AMD EPYC).", "r²SCAN single point, 76 runs (spin-polarised): from 43 s (16 atoms, 100 k-points) to 6.2 min (32 atoms, 96 k-points) on 16 vCPUs, summing to 2.8 h.", "phono3py and FourPhonon, phonon Boltzmann transport with three-phonon scattering and randomly sampled four-phonon processes, after a fit of force constants to given forces (4 atoms, 3,375 three-phonon q-points): 70 s on 16 vCPUs (Intel Xeon).", "Together these used 45 vCPU-hours."]}}